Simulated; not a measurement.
{"formula": "Y8Ge5Se", "space_group": "I-4", "property": "plasma frequency and Fermi velocity", "method": {"name": "r²SCAN", "program": "The DFT code and BoltzTraP2 26.3.1", "known_error": "In our tests on 28 metals, its plasma frequencies missed the measured ones by 13% in the median and were mostly too high, most of all in the magnets Fe and FeSn, at 1.7 and 2.6 times the measured."}, "notes": ["BoltzTraP2 interpolated the bands from 242 irreducible k-points. The sums over the Fermi surface are at 300 K, without spin–orbit coupling. The plasma frequency is Drude's, unscreened. All electrons are taken to have one mean free path λ, which isn't calculated. Correlations that make electrons heavier are left out.", "These are the figures of the magnetic order that is given, and can change much with that order."], "caution": "The crystal's structure or ground state is in some doubt; see the notes after the results.", "structure": {"cell": {"a": 8.809, "c": 8.838}, "sites": [["Y", "8g", 0.0665, 0.1811, 0.3084], ["Y", "8g", 0.0689, 0.3129, 0.9356], ["Ge", "2a", 0, 0, 0], ["Ge", "8g", 0.1274, 0.2501, 0.6223], ["Se", "2c", 0, 0.5, 0.25]], "relaxed_in": "r²SCAN", "starting_structure": "a calculated one from the Alexandria database"}, "values": {"plasma_frequency_eV": 1.58, "rms_fermi_velocity_1e5_m_per_s": 2.05, "resistivity_times_mean_free_path_1e-16_ohm_m2": 42.5, "lowest_plasma_frequency_eV": 1.51, "highest_plasma_frequency_eV": 1.71, "resistivity_times_mean_free_path_along_best_axis_1e-16_ohm_m2": 36.9, "resistivity_times_mean_free_path_along_worst_axis_1e-16_ohm_m2": 45.9, "spin_polarisation_of_current_percent": 91}, "ground_state": {"method": "r²SCAN", "program": "dft", "energy_above_hull_meV_per_atom": 57, "magnetic_order": "ferromagnetic"}, "notes_on_the_results": {"notes": ["The plasma frequency is 1.51 eV in the ab plane and 1.71 along c, with a root mean square of 1.58.", "The resistivity times λ is 45.9 × 10⁻¹⁶ Ω m² in the ab plane and 36.9 along c, with a harmonic mean of 42.5.", "The mean plasma frequency is 1.54 eV for the majority spin and 0.34 eV for the minority spin, which add in squares. In these sums the two spins have 0.51 and 0.05 states per eV and atom, with root-mean-square velocities of 2.09 and 1.53 × 10⁵ m/s. With one relaxation time, the current's spin polarisation is 91%, in favour of the majority spin.", "The remaining notes are on the crystal's structure and ground state.", "DFT often gives a metal weak moments that the real one lacks, so this one's may not be real."]}, "run_times": {"this_property": ["r²SCAN single point with band energies, 5 runs (14 atoms, 256 k-points, spin-polarised): from 40 s (bands at 105 k-points) to 96 s (bands at 320 k-points) on 16 vCPUs, summing to 5.3 min.", "BoltzTraP2, band interpolation and Boltzmann transport, 3 runs (14 atoms, 18 bands): from 4 s (36 irreducible k-points) to 5 s (242 irreducible k-points) on 4 vCPUs (AMD EPYC), summing to 14 s.", "Together these used 87 vCPU-minutes."]}}